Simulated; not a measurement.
{"formula": "Ni4AuZn5", "space_group": "P4/mmm", "property": "orbital make-up of the electronic states", "method": {"name": "r²SCAN, with Löwdin's projections of the states", "program": "our DFT code", "known_error": "In our tests on 61 crystals, our DFT code and VASP agreed within 0.05 eV on a centre and 1 point on a share nine times in ten, but another choice of orbitals often changes a share by 10 to 60% of itself, and typically moves a centre by 0.1 eV, or by 0.3 for an early metal's d and 0.7 for a metal's p."}, "notes": ["Our DFT code projects the states on free atoms' orbitals, made orthogonal by Löwdin's method, and our own script averages over energy, so counts and shares are approximate.", "A shell's centre is the mean energy of the middle 80% of its filled states, over all its element's atoms, and its marks are the means around their 10% and 90% points. Its count includes its share of the bonds, so a formally empty shell has one too.", "In our tests against measurement (in arXiv:1505.05245 and arXiv:2007.11150), r²SCAN put the d states of Zn and Cd 1.6 to 3.2 eV too high.", "Energies are from the Fermi level, and states are counted down to −12 eV, or −17 for Zn 3d. A shell may have gaps between its marks, so its centre is a mean and needn't be a level. Weight in a distant band can pull a mark far out, and the centre too.", "Densities of states are of both spins, and are converged to about 5%, except beside narrow peaks and in dips. Those at the Fermi level are averaged over about 0.1 eV, so beside a steep edge they take in its tail.", "These states are calculated without spin–orbit coupling, which would split Au 5d."], "caution": "Some of these results are doubtful; see the notes after them.", "structure": {"cell": {"a": 2.731, "c": 16.646}, "sites": [["Ni", "2g", 0, 0, 0.2188], ["Ni", "2g", 0, 0, 0.4064], ["Au", "1a", 0, 0, 0], ["Zn", "1d", 0.5, 0.5, 0.5], ["Zn", "2h", 0.5, 0.5, 0.1248], ["Zn", "2h", 0.5, 0.5, 0.3132]], "relaxed_in": "r²SCAN", "starting_structure": "a calculated one from the Alexandria database"}, "values": {"filled_shells": {"Ni 3d": {"electrons_per_atom": 9.1, "centre_eV": -1.86, "lower_mark_eV": -3.4, "upper_mark_eV": -1.0}, "Au 5d": {"electrons_per_atom": 9.8, "centre_eV": -5.28, "lower_mark_eV": -7.5, "upper_mark_eV": -3.5}, "Zn 3d": {"electrons_per_atom": 10.0, "centre_eV": -7.55, "lower_mark_eV": -8.1, "upper_mark_eV": -6.8}}, "states_at_the_fermi_level_per_eV_per_atom": 0.32, "mean_states_per_eV_per_atom_in_ranges_from_the_fermi_level": {"−1.5 to 0 eV": 1.09, "−0.3 to 0 eV": 0.29, "0 to 0.3 eV": 0.41, "0 to 1.5 eV": 0.33}, "shares_at_the_fermi_level_percent": {"Ni 3d": 49, "Au 5d": 3, "Zn 3d": 1, "the rest": 47}, "states_at_the_fermi_level_per_eV_per_atom_of_its_element": {"Ni 3d": 0.39, "Au 5d": 0.099, "Zn 3d": 0.008}}, "ground_state": {"method": "r²SCAN", "program": "our DFT code", "energy_above_hull_meV_per_atom": 13, "magnetic_order": "none"}, "notes_on_the_results": {"notes": ["Within 1.5 eV of the Fermi level the density of states, per eV and atom and averaged over about 0.1 eV, is highest (2.88) at −1.25 eV. It stays above half of that from −1.63 to −1.02 eV, which reaches beyond those 1.5 eV. Within 1.5 eV of the Fermi level it is lowest (0.23) at the upper end of that range.", "The rest of the states lies in shells that aren't named, such as most elements' outer s, or in no orbital, as between the atoms. At the Fermi level it is so large that the named shells are a poor description. Most metals' empty p shells aren't projected on, so their neighbours' counts and shares take in part of that weight."]}, "run_times": {"this_property": ["Our DFT code, r²SCAN single point with density of states (10 atoms, 507 k-points, 2,304-point k-mesh for the density of states): 20 s on 16 vCPUs (AMD EPYC)."]}}